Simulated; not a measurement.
{"material": "amorphous SiO₂/largely crystalline HfO₂ with an oxide layer of 75% Sr and 25% Pr", "family": "dipole layers between amorphous silica and largely crystalline hafnia", "design": {"dopant": "Sr", "codopant": "Pr", "share": 25}, "added_cations_1e14_per_cm2": {"Pr": 1.81, "Sr": 5.44}, "method": "Learned potentials made this structure. NEP89 quenched the two films, and PET-MAD relaxed them, and then, with every mass set to 25 u, melted the middle of the stack at 5000 K, held it at 3200 K for 4.5 ps, cooled it to 1400 K in 9 ps and then to 100 K, and relaxed it. r²SCAN in our DFT code at 500 eV (PAW, Γ point, dipole correction) then relaxed it for up to 12 steps, towards 0.12 eV/Å. Atoms tagged 0 stayed where the potentials put them, and those tagged 2 moved as one body. The undoped stacks' and crystalline oxides' values were calculated beforehand in our DFT code, with the same PAW files. A threshold shift is the vacuum step of a blank, which is the same stack with a layer of HfO₂, less this stack's. The learned potential is poor for open 4f shells, so it melted La in place of Pr, and only the DFT relaxation tells the two apart. There Pr is trivalent, with its 4f electrons held in the core, so their levels are left out of the gap.", "check_against_measurements": "This method missed its check: for six elements, differences between mean shifts were 0.32 V off, where 0.25 was allowed and predicting no change gives 0.44. That supports a large change's direction, and not its size. The other quantities are unchecked. No measured shift was compared for Pr. Measured with Sr alone, in other stacks: the most negative of five caps of unknown dose (Kirsch et al., Applied Physics Letters, 2008), whose shifts were 0.25 to 0.6 V in size (Sivasubramani et al., VLSI Symposium 2007).", "limits": "There is no silicon channel, gate metal or fixed charge, and the layer was put at the interface by hand. The potentials have no explicit long-range electrostatics. PET-MAD's energies favour large dipoles more than r²SCAN's do, so it probably exaggerates differences between layers. The slab's free faces can set its gap. The melt's height is fixed by an assumed volume for each oxide, which the added thickness mostly repeats.", "note": "This is one small glass. Its step scatters from glass to glass by 0.6 to 1.2 V, depending on the layer, so only the mean of many is a prediction. A state's shares are as our DFT code divides it among the atoms, and another division would give other shares.", "caution": "Some of these results are doubtful; see the notes after them.", "zero_of_the_shifts": "The blank only adds HfO₂ to HfO₂, which should shift nothing, yet its vacuum step lies 0.26 ± 0.05 V from that of the stack with no layer, for an unknown cause. So the zero of these shifts is unsure by about that much, and those from the blank were mostly more negative than the measured ones.", "threshold_shift_of_all_cells_V": {"mean": -0.888, "standard_error": 0.077, "cells": 127, "mean_from_the_stack_with_no_layer": -0.621}, "r2SCAN": {"vacuum_step_hafnia_less_silica_eV": -0.874, "slab_gap_eV": 4.382, "highest_filled_state_shares": {"Si": 0.01, "O": 0.95, "Hf": 0.03, "Sr": 0.01, "Pr": 0.01}, "lowest_empty_state_shares": {"Si": 0.0, "O": 0.41, "Hf": 0.55, "Sr": 0.0, "Pr": 0.04}, "threshold_shift_V": -0.82, "largest_force_left_eV_per_angstrom": 0.108, "dopants": {"Pr": {"effective_coordination_number": 6.34, "oxygen_bond_angstrom": 2.509, "share_of_its_oxygens_on_Si": 0.27, "share_of_its_oxygens_on_Hf": 0.8}, "Sr": {"effective_coordination_number": 5.26, "oxygen_bond_angstrom": 2.496, "share_of_its_oxygens_on_Si": 0.52, "share_of_its_oxygens_on_Hf": 0.66}}, "Si_O_Si_bridges": 43, "oxygens_on_one_Si": 10, "O_O_bonds": 0}, "structure_from_the_learned_potentials": {"cell_angstrom": [10.5, 10.5, 29.0], "elements": "Si O O O O O Si O O O O O Si Si O Si O O O Si O O O Si O Si Si Si O O Si Si O Si Si Si O O O Si Si O Si O O Si O O O O O Si O Si O O O O Si O Si O Si O O O O O O O O O O O O O O O Hf Hf O O O O O Hf Hf Hf Hf O O O O O O O Hf O Hf Hf O Hf O Hf Hf O O O O O Hf O O O O O O Hf O O O Hf O O Hf Hf O Hf O O Hf O Hf Hf O Hf O O O O O O Hf Hf O O O Sr O Sr Pr O O Sr O Sr Sr Pr Sr O O", "tags": "11011111001111111000010010000111011000100000100000101010101000101110011111122212122121211121221121222221222111211212211212111112221221221112221111111111111111111", "positions_angstrom": [[9.768, 1.555, 11.579], [3.351, 5.553, 13.283], [5.498, 1.942, 7.714], [3.554, 8.152, 9.714], [7.67, 3.607, 10.681], [4.743, 10.193, 10.965], [2.595, 6.908, 9.328], [3.656, 10.354, 14.562], [8.62, 5.064, 6.614], [3.021, 6.167, 7.92], [0.838, 9.404, 14.331], [5.154, 7.838, 11.81], [4.893, 8.672, 10.452], [7.204, 2.479, 11.777], [1.14, 4.85, 12.4], [0.389, 0.407, 14.061], [6.474, 6.78, 13.887], [2.45, 4.68, 5.711], [6.457, 4.384, 7.943], [3.416, 8.642, 6.175], [3.221, 0.674, 7.354], [8.213, 5.775, 9.228], [1.993, 8.897, 6.971], [6.089, 3.212, 6.892], [9.977, 2.902, 12.446], [8.752, 9.887, 7.236], [2.376, 6.126, 6.405], [6.188, 8.374, 7.726], [5.011, 3.895, 5.888], [3.672, 1.708, 9.817], [2.297, 6.017, 12.168], [4.365, 1.223, 11.195], [9.232, 0.253, 5.937], [7.95, 5.195, 10.718], [10.111, 4.488, 12.75], [0.744, 7.982, 7.498], [3.233, 3.182, 7.707], [9.786, 8.64, 7.409], [1.099, 7.539, 9.041], [7.53, 5.58, 7.73], [8.826, 3.444, 6.515], [0.48, 1.343, 7.554], [0.002, 1.269, 5.994], [3.533, 9.895, 5.145], [2.644, 5.875, 10.571], [3.462, 3.5, 6.107], [7.404, 2.807, 6.044], [4.726, 8.61, 7.108], [8.807, 0.345, 8.555], [3.287, 2.171, 5.2], [9.65, 0.51, 15.105], [3.953, 1.818, 8.256], [10.477, 0.389, 12.454], [2.821, 0.724, 5.748], [1.806, 7.474, 12.571], [9.991, 2.781, 5.588], [5.662, 2.15, 11.421], [9.069, 2.975, 8.057], [6.617, 7.32, 12.366], [6.768, 6.92, 7.308], [9.789, 1.638, 8.614], [0.836, 6.633, 6.567], [3.204, 1.287, 14.084], [7.237, 9.408, 7.062], [4.802, 8.097, 15.758], [10.382, 1.767, 10.108], [9.231, 5.437, 11.748], [3.229, 7.18, 5.494], [1.272, 0.677, 5.234], [9.974, 4.629, 14.354], [7.276, 3.002, 13.273], [6.08, 8.552, 9.336], [1.239, 0.697, 18.897], [3.175, 3.725, 17.936], [6.224, 7.113, 18.137], [10.074, 5.384, 23.806], [2.017, 5.39, 23.845], [7.585, 3.641, 22.037], [4.94, 3.467, 16.625], [0.869, 0.134, 23.426], [0.897, 8.695, 19.704], [10.111, 3.633, 21.849], [2.018, 8.883, 23.845], [5.723, 4.192, 18.302], [4.818, 5.396, 23.787], [5.286, 0.159, 19.65], [3.449, 8.888, 22.311], [4.575, 3.469, 19.764], [4.854, 7.359, 19.666], [6.727, 10.438, 18.247], [4.82, 1.895, 23.789], [3.674, 9.014, 20.188], [10.111, 7.135, 21.849], [4.86, 7.14, 21.829], [8.87, 5.491, 20.221], [9.371, 1.803, 20.035], [8.702, 5.391, 22.333], [5.975, 2.042, 19.862], [8.701, 1.891, 22.333], [0.869, 7.136, 23.428], [7.587, 7.143, 22.038], [6.11, 0.144, 23.421], [4.819, 8.893, 23.785], [7.601, 8.695, 18.43], [0.87, 3.635, 23.428], [2.331, 0.136, 22.027], [4.859, 3.639, 21.832], [6.418, 2.293, 16.286], [9.912, 7.369, 15.111], [3.882, 5.461, 20.081], [6.111, 3.642, 23.42], [8.854, 8.714, 20.164], [9.525, 7.184, 17.831], [7.259, 5.393, 23.85], [10.022, 3.93, 17.381], [2.333, 3.639, 22.03], [10.074, 8.892, 23.805], [9.967, 9.058, 16.142], [7.638, 8.531, 16.313], [2.021, 1.885, 23.845], [9.319, 9.922, 17.89], [6.111, 7.143, 23.418], [7.835, 5.37, 16.177], [1.551, 1.544, 14.294], [10.168, 6.94, 19.752], [9.745, 5.719, 16.357], [3.373, 7.47, 18.224], [3.45, 1.888, 22.313], [7.262, 1.895, 23.855], [7.583, 0.145, 22.039], [6.358, 6.876, 15.97], [7.259, 8.894, 23.851], [3.449, 5.39, 22.313], [10.089, 10.389, 19.672], [2.33, 7.138, 22.026], [8.701, 8.894, 22.332], [3.252, 2.058, 20.227], [1.114, 5.542, 19.36], [7.802, 8.283, 12.054], [4.858, 0.141, 21.832], [10.079, 1.885, 23.802], [10.109, 0.132, 21.846], [2.548, 5.68, 18.055], [2.384, 9.484, 18.51], [3.399, 1.509, 12.459], [1.383, 8.977, 16.832], [4.988, 5.185, 15.742], [7.929, 3.553, 18.898], [1.59, 5.877, 16.352], [8.517, 2.762, 15.342], [0.89, 3.0, 19.552], [6.695, 5.874, 11.482], [6.204, 8.814, 20.037], [5.45, 4.568, 13.379], [3.855, 2.553, 14.9], [5.662, 10.387, 16.08], [1.948, 4.119, 14.774], [2.773, 8.033, 14.867], [10.005, 8.091, 12.63], [4.036, 0.091, 18.068], [8.189, 1.215, 11.5]]}, "structure_after_r2SCAN": {"cell_angstrom": [10.5, 10.5, 29.0], "elements": "Si O O O O O Si O O O O O Si Si O Si O O O Si O O O Si O Si Si Si O O Si Si O Si Si Si O O O Si Si O Si O O Si O O O O O Si O Si O O O O Si O Si O Si O O O O O O O O O O O O O O O Hf Hf O O O O O Hf Hf Hf Hf O O O O O O O Hf O Hf Hf O Hf O Hf Hf O O O O O Hf O O O O O O Hf O O O Hf O O Hf Hf O Hf O O Hf O Hf Hf O Hf O O O O O O Hf Hf O O O Sr O Sr Pr O O Sr O Sr Sr Pr Sr O O", "tags": "11011111001111111000010010000111011000100000100000101010101000101110011111122212122121211121221121222221222111211212211212111112221221221112221111111111111111111", "positions_angstrom": [[9.783, 1.488, 11.533], [3.296, 5.486, 13.284], [5.498, 1.942, 7.714], [3.539, 8.131, 9.718], [7.704, 3.51, 10.557], [4.745, 10.128, 10.981], [2.592, 6.883, 9.332], [3.617, 10.219, 14.424], [8.62, 5.064, 6.614], [3.021, 6.167, 7.92], [0.815, 9.301, 14.189], [5.166, 7.737, 11.773], [4.893, 8.618, 10.451], [7.232, 2.419, 11.688], [1.147, 4.723, 12.28], [0.378, 0.304, 13.936], [6.62, 6.599, 13.729], [2.45, 4.68, 5.711], [6.457, 4.384, 7.943], [3.416, 8.642, 6.175], [3.221, 0.674, 7.354], [8.273, 5.743, 9.187], [1.993, 8.897, 6.971], [6.089, 3.212, 6.892], [9.976, 2.8, 12.449], [8.752, 9.887, 7.236], [2.376, 6.126, 6.405], [6.188, 8.374, 7.726], [5.011, 3.895, 5.888], [3.675, 1.661, 9.804], [2.283, 5.913, 12.117], [4.377, 1.162, 11.166], [9.232, 0.253, 5.937], [7.973, 5.098, 10.64], [10.128, 4.396, 12.684], [0.744, 7.982, 7.498], [3.233, 3.182, 7.707], [9.786, 8.64, 7.409], [1.097, 7.524, 9.04], [7.53, 5.58, 7.73], [8.826, 3.444, 6.515], [0.48, 1.343, 7.554], [0.002, 1.269, 5.994], [3.533, 9.895, 5.145], [2.684, 5.803, 10.528], [3.462, 3.5, 6.107], [7.404, 2.807, 6.044], [4.726, 8.61, 7.108], [8.807, 0.345, 8.555], [3.287, 2.171, 5.2], [9.612, 0.429, 14.925], [3.953, 1.818, 8.256], [10.525, 0.291, 12.316], [2.821, 0.724, 5.748], [1.782, 7.375, 12.478], [9.991, 2.781, 5.588], [5.688, 2.073, 11.363], [9.069, 2.975, 8.057], [6.658, 7.201, 12.236], [6.768, 6.92, 7.308], [9.789, 1.638, 8.614], [0.836, 6.633, 6.567], [3.181, 1.171, 14.004], [7.237, 9.408, 7.062], [4.873, 7.941, 15.489], [10.409, 1.775, 10.084], [9.222, 5.334, 11.698], [3.229, 7.18, 5.494], [1.272, 0.677, 5.234], [10.015, 4.55, 14.282], [7.307, 3.015, 13.151], [6.073, 8.534, 9.33], [1.248, 0.689, 18.615], [3.197, 3.702, 17.694], [6.257, 7.064, 17.931], [10.106, 5.379, 23.553], [2.049, 5.385, 23.593], [7.617, 3.637, 21.785], [4.995, 3.372, 16.433], [0.901, 0.129, 23.173], [0.928, 8.704, 19.492], [10.144, 3.628, 21.596], [2.05, 8.878, 23.593], [5.751, 4.172, 18.082], [4.851, 5.391, 23.534], [5.302, 0.137, 19.395], [3.482, 8.883, 22.058], [4.592, 3.439, 19.532], [4.887, 7.351, 19.432], [6.726, 10.385, 17.989], [4.852, 1.89, 23.536], [3.706, 9.016, 19.933], [10.143, 7.131, 21.597], [4.892, 7.135, 21.576], [8.888, 5.516, 19.96], [9.38, 1.801, 19.784], [8.734, 5.386, 22.081], [5.989, 2.017, 19.615], [8.734, 1.886, 22.08], [0.902, 7.131, 23.175], [7.619, 7.138, 21.785], [6.142, 0.139, 23.168], [4.851, 8.888, 23.532], [7.62, 8.67, 18.223], [0.903, 3.63, 23.175], [2.363, 0.131, 21.775], [4.891, 3.634, 21.58], [6.438, 2.175, 16.08], [9.938, 7.251, 14.907], [3.909, 5.454, 19.822], [6.144, 3.638, 23.168], [8.883, 8.71, 19.925], [9.61, 7.207, 17.593], [7.291, 5.388, 23.597], [10.211, 3.86, 17.228], [2.366, 3.634, 21.778], [10.106, 8.887, 23.552], [9.949, 8.939, 15.973], [7.685, 8.448, 16.097], [2.053, 1.88, 23.592], [9.315, 9.914, 17.664], [6.144, 7.138, 23.165], [7.916, 5.248, 16.151], [1.536, 1.432, 14.208], [10.221, 6.955, 19.528], [9.809, 5.664, 16.197], [3.418, 7.46, 17.98], [3.483, 1.883, 22.061], [7.294, 1.89, 23.603], [7.615, 0.14, 21.786], [6.407, 6.759, 15.796], [7.291, 8.89, 23.598], [3.482, 5.386, 22.06], [10.11, 10.404, 19.423], [2.363, 7.134, 21.773], [8.733, 8.889, 22.079], [3.267, 2.036, 19.969], [1.154, 5.552, 19.147], [7.802, 8.196, 11.88], [4.89, 0.136, 21.579], [10.111, 1.88, 23.549], [10.142, 0.127, 21.594], [2.609, 5.662, 17.876], [2.394, 9.48, 18.281], [3.396, 1.468, 12.4], [1.401, 8.893, 16.638], [5.098, 5.052, 15.506], [7.962, 3.596, 18.692], [1.676, 5.888, 16.155], [8.544, 2.677, 15.22], [0.892, 3.002, 19.258], [6.675, 5.776, 11.317], [6.233, 8.799, 19.815], [5.4, 4.479, 13.173], [3.843, 2.422, 14.818], [5.698, 10.254, 15.814], [1.942, 3.975, 14.758], [2.717, 7.895, 14.762], [10.008, 8.027, 12.473], [4.056, 0.064, 17.81], [8.208, 1.14, 11.447]]}, "notes_on_the_results": {"known_limit": "Where our DFT code holds a lanthanide's 4f shell in the core, it uses pslibrary's PAW files with an added f projector. That projector was set by agreement with VASP, so a repeat in VASP isn't wholly independent. "}, "run_times": ["melt and quench of 2 cells with the learned potential PET-MAD, 64 runs (161 atoms): 2,069 to 5,123 s each on 4 vCPUs (AMD EPYC, Intel Xeon).", "r²SCAN relaxation in our DFT code, 127 runs (161 atoms): 134 to 1,292 s each on 16 vCPUs (AMD EPYC, Intel Xeon).", "HSE06 single point in our DFT code, 4 runs (161 atoms): 418 to 782 s each on 16 vCPUs (AMD EPYC, Intel Xeon)."]}